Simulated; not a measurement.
{"formula": "Y5Sn3C", "space_group": "P6_3/mcm", "property": "electric field gradients and quadrupole couplings", "method": {"name": "r²SCAN", "program": "dft", "known_error": "In our tests on 74 crystals, none a known magnet or with a U, 83 quadrupole couplings lay typically 10% from the measured ones, but small ones can be far off, and in four salts with nearly degenerate d orbitals Fe's Mössbauer splittings were mostly 1.6 to 3 times too large."}, "notes": ["The gradients are for atoms at rest. Vzz is the tensor's principal value of largest size. A site's number counts its element's sites in the structure's order.", "Spin–orbit coupling is left out, which can move the gradients at and beside Sn. In our tests it moved some heavy elements' by next to nothing, and Bi's in Bi₂Se₃ by over half.", "The gradients are those of the magnetic state, whose order, uneven filling of the orbitals or slight distortion can give a site a gradient or an asymmetry that the structure's symmetry forbids. Where it makes a site's atoms differ, the largest is given."], "caution": "Some of these results are doubtful; see the notes after them.", "values": {"sites": {"Y1": {"Vzz_1e21_V_per_m2": -1.13, "asymmetry": 0.0}, "Y2": {"Vzz_1e21_V_per_m2": -4.86, "asymmetry": 0.74}, "Sn": {"Vzz_1e21_V_per_m2": 15.6, "asymmetry": 0.55}, "C": {"Vzz_1e21_V_per_m2": -1.06, "asymmetry": 0.0, "Vzz_axis": "along c"}}}, "structure": {"cell": {"a": 8.955, "c": 6.57}, "sites": [["Y", "4d", "1/3", "2/3", 0], ["Y", "6g", 0.2123, 0, 0.25], ["Sn", "6g", 0.5905, 0, 0.25], ["C", "2b", 0, 0, 0]], "relaxed_in": "r²SCAN", "starting_structure": "a guess, made by putting other elements into another crystal's structure, and relaxing or resizing it with learned potentials"}, "ground_state": {"method": "r²SCAN", "program": "dft", "energy_above_hull_meV_per_atom": 17, "magnetic_order": "ferromagnetic", "kind_of_order_is_decided_in_this_method": false}, "notes_on_the_results": {"notes": ["By Löwdin's projections, C's p orbital along the axis of Vzz holds 1.17 electrons, and the two across it 1.13 each on average. These counts move charge from anions to cations, so they compare only between sites with like neighbours, and to about 0.03 electron. In our tests an imbalance of under 0.2 electron followed the gradient poorly.", "At Y1, Y2 and Sn, a coarser mesh of k-points may change the gradient by up to a quarter, or by 0.04 × 10²¹ V/m² where it is small.", "The remaining notes are on the crystal's structure and ground state.", "The magnetic order is undecided, since a rougher run with opposed spins, which are slight within the atomic spheres, ended near or below parallel spins and wasn't followed up. DFT often gives a metal weak moments that the real one lacks, so this one's may not be real."]}, "run_times": {"this_property": ["r²SCAN single point with electric field gradients, 2 runs (18 atoms, spin-polarised): 44 s (288 k-points) and 73 s (490 k-points) on 16 vCPUs (AMD EPYC).", "r²SCAN single point (18 atoms, 288 k-points, spin-polarised): 58 s on 16 vCPUs (AMD EPYC).", "Together these used 47 vCPU-minutes."]}}